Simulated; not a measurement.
{"formula": "Ti3AsTe3", "space_group": "P6_3/m", "property": "electric field gradients and quadrupole couplings", "method": {"name": "r²SCAN+rVV10", "program": "dft", "known_error": "In our tests on 74 crystals, none a known magnet or with a U, 83 quadrupole couplings lay typically 10% from the measured ones, but small ones can be far off, and in four salts with nearly degenerate d orbitals Fe's Mössbauer splittings were mostly 1.6 to 3 times too large."}, "notes": ["The gradients are for atoms at rest. Vzz is the tensor's principal value of largest size. A coupling is the size of eQVzz/h, for the isotope's tabulated quadrupole moment Q (Stone, IAEA, INDC(NDS)-0833, 2021).", "Spin–orbit coupling is left out, which can move the gradients at and beside Te. In our tests it moved some heavy elements' by next to nothing, and Bi's in Bi₂Se₃ by over half."], "caution": "Some of these results are doubtful; see the notes after them.", "values": {"sites": {"Ti": {"Vzz_1e21_V_per_m2": -3.22, "asymmetry": 0.46, "isotope": "49Ti", "quadrupole_coupling_size_MHz": 19.2, "highest_NQR_line_MHz": 4.03}, "As": {"Vzz_1e21_V_per_m2": 1.02, "asymmetry": 0.48, "Vzz_axis": "along c", "isotope": "75As", "quadrupole_coupling_size_MHz": 7.7, "highest_NQR_line_MHz": 3.99}, "Te": {"Vzz_1e21_V_per_m2": 7.41, "asymmetry": 0.74}}}, "structure": {"cell": {"a": 10.418, "c": 3.71}, "sites": [["Ti", "6h", 0.5037, 0.1448, 0.25], ["As", "2c", "1/3", "2/3", 0.25], ["Te", "6h", 0.3427, 0.2991, 0.25]], "relaxed_in": "r²SCAN+rVV10", "starting_structure": "a guess, made by putting other elements into another crystal's structure, and relaxing or resizing it with learned potentials"}, "ground_state": {"method": "r²SCAN+rVV10", "program": "dft", "energy_above_hull_meV_per_atom": 1, "magnetic_order": "ferromagnetic", "kind_of_order_is_decided_in_this_method": false}, "notes_on_the_results": {"notes": ["By Löwdin's projections, As's p orbital along the axis of Vzz holds 1.31 electrons, and the two across it 1.34 each on average. These counts move charge from anions to cations, so they compare only between sites with like neighbours, and to about 0.03 electron. In our tests an imbalance of under 0.2 electron followed the gradient poorly.", "At Ti and Te, a coarser mesh of k-points may change the gradient by up to a quarter, or by 0.04 × 10²¹ V/m² where it is small.", "The gradients are those of the magnetic state, whose order, uneven filling of the orbitals or slight distortion can give a site a gradient or an asymmetry that the structure's symmetry forbids. Where it makes a site's atoms differ, the largest is given. Vzz runs from −3.22 to −2.82 at Ti and from +6.72 to +7.41 at Te. An NQR line leaves out the hyperfine field of that order, which would split it.", "The remaining notes are on the crystal's structure and ground state.", "The magnetic order is undecided, since the lowest states are too close to rank with confidence. DFT often gives a metal weak moments that the real one lacks, so this one's may not be real.", "In its magnetic order, a distortion strains the crystal by up to 0.5% and shifts atoms by up to 0.03 Å, which is averaged out in the structure that is given."]}, "run_times": {"this_property": ["r²SCAN+rVV10 single point with electric field gradients, 2 runs (14 atoms, spin-polarised): 79 s (270 k-points) and 2.6 min (528 k-points) on 16 vCPUs (AMD EPYC).", "r²SCAN+rVV10 single point (14 atoms, 350 k-points, spin-polarised): 3.6 min on 16 vCPUs (Intel Xeon).", "Together these used 2.0 vCPU-hours."]}}